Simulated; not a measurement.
{"formula": "Tl3ThNp2Te6", "space_group": "C2/m", "property": "electric field gradients and quadrupole couplings", "method": {"name": "r²SCAN+rVV10", "program": "dft", "known_error": "In our tests on 74 crystals, none a known magnet or with a U, 83 quadrupole couplings lay typically 10% from the measured ones, but small ones can be far off, and in four salts with nearly degenerate d orbitals Fe's Mössbauer splittings were mostly 1.6 to 3 times too large."}, "notes": ["The gradients are for atoms at rest. Vzz is the tensor's principal value of largest size. A coupling is the size of eQVzz/h, for the isotope's tabulated quadrupole moment Q (Stone, IAEA, INDC(NDS)-0833, 2021). A site's number counts its element's sites in the structure's order.", "Spin–orbit coupling is left out, which can move the gradients at and beside Tl, Th, Np and Te. In our tests it moved some heavy elements' by next to nothing, and Bi's in Bi₂Se₃ by over half.", "We haven't compared a gradient at Tl1, Tl2 and Th with measurement, so the known error doesn't cover it.", "The gradients are those of the magnetic state, whose order, uneven filling of the orbitals or slight distortion can give a site a gradient or an asymmetry that the structure's symmetry forbids. Where it makes a site's atoms differ, the largest is given. An NQR line leaves out the hyperfine field of that order, which would split it.", "The remaining notes are on the crystal's structure and ground state.", "A partly filled 5f shell has several states in r²SCAN, and a calculation can end in one that is up to 0.1 eV per atom above the lowest, with another gap and another ranking of the magnetic orders. In our tests, r²SCAN's volumes for metals with moments on uranium, plutonium or americium ran from 6% too small to 15% too large.", "The ground state's moments on neptunium are the spins alone, without the orbital moments that spin–orbit coupling brings. The real moments on neptunium, and their order, may be quite different, and in many such metals they vanish.", "r²SCAN+rVV10 can give a metal moments that are too large, or that the real one lacks, and can choose the wrong order."], "caution": "Some of these results are doubtful; see the notes after them.", "structure": {"cell": {"a": 7.738, "b": 13.396, "c": 8.583, "beta": 107.47}, "sites": [["Tl", "2a", 0, 0, 0], ["Tl", "4g", 0, 0.3323, 0], ["Th", "2d", 0, 0.5, 0.5], ["Np", "4h", 0, 0.1663, 0.5], ["Te", "4i", 0.244, 0, 0.7245], ["Te", "8j", 0.24, 0.3344, 0.7235]], "relaxed_in": "r²SCAN+rVV10", "starting_structure": "a calculated one from the Alexandria database"}, "values": {"sites": {"Tl1": {"Vzz_1e21_V_per_m2": -2.66, "asymmetry": 0.31}, "Tl2": {"Vzz_1e21_V_per_m2": -2.51, "asymmetry": 0.11}, "Th": {"Vzz_1e21_V_per_m2": -2.55, "asymmetry": 0.17, "Vzz_axis": "at 53° to its shortest bond (to Te)", "isotope": "229Th", "quadrupole_coupling_size_MHz": 192, "highest_NQR_line_MHz": 57.3}, "Np": {"Vzz_1e21_V_per_m2": null}, "Te1": {"Vzz_1e21_V_per_m2": 5.27, "asymmetry": 0.5}, "Te2": {"Vzz_1e21_V_per_m2": 5.26, "asymmetry": 0.53}}}, "ground_state": {"method": "r²SCAN+rVV10", "program": "dft", "energy_above_hull_meV_per_atom": 41, "magnetic_order": "antiferromagnetic", "kind_of_order_is_decided_in_this_method": false}, "notes_on_the_results": {"notes": ["In 10²¹ V/m², Vzz comes out as +1.09 (asymmetry 0.15) at Np. That isn't given as a value, since the f shell may be partly filled, and this calculation can't be relied on for which of its orbitals are filled.", "At Th, a coarser mesh of k-points changes the gradient by 7%.", "At Tl1, Tl2, Te1 and Te2, a coarser mesh of k-points may change the gradient by up to a quarter, or by 0.04 × 10²¹ V/m² where it is small.", "The remaining notes are on the crystal's structure and ground state.", "The magnetic order is undecided, since the lowest states are too close to rank with confidence.", "The ground state's Fermi level lies about 0.4 eV above a gap of about 0.8 eV, with 2 electrons between them for every 24 atoms. DFT can miss strong correlation in the 5f bands of neptunium, so the real states at the Fermi level may be quite different."]}, "run_times": {"this_property": ["r²SCAN+rVV10 single point with electric field gradients, 2 runs (24 atoms, spin-polarised): 2.9 min (147 k-points) and 5.3 min (252 k-points) on 16 vCPUs (Intel Xeon)."]}}